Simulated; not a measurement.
{"formula": "MgHg2Te3", "space_group": "Cmc2_1", "property": "Seebeck coefficient against doping and temperature", "of": {"carriers": "holes"}, "method": {"name": "Boltzmann equation at a constant relaxation time, on r²SCAN's bands with spin–orbit coupling and without rVV10", "program": "The DFT code and BoltzTraP2 26.3.1", "known_error": "In our tests on 18 doped crystals with gaps under 1 eV in r²SCAN, it missed 76 measured coefficients by 24 μV/K in the median, and nine in ten by under 100."}, "notes": ["BoltzTraP2 interpolated the bands from 115 k-points that symmetry leaves distinct, and misses further points near the edges by about 1 meV.", "The undoped values hang on the gap, and the coefficient above all on the assumption that electrons and holes have the same relaxation time. At 300 and 600 K they hold only for a perfect crystal, since a real one's defects can outnumber so few carriers. At 300 K the coefficient can be tens of μV/K off, since the sums count no state over 18 kT from the Fermi level.", "Each mass is that of one parabolic band with as many holes and the same conductivity or Seebeck coefficient. Those are of the holes alone, and count the undoped crystal's own among them.", "The values without an axis are for grains of all orientations side by side.", "While one sign of carrier conducts, the coefficient depends on how the relaxation time changes with energy, and not on its length. The second set of values has scattering in proportion to the density of states, which in doped crystals missed measurements by more, nearly always falling short, and sometimes had the wrong sign.", "The highest power factor is sought among the dopings of 10¹⁷ to 10²¹ per cm³ that give the coefficient the carriers' own sign, and leave the Fermi level within 0.5 eV of the gap.", "Doping only moves the Fermi level in the static crystal's bands, which is crude at 10²¹ per cm³. Phonon drag and polarons are left out, and whether the crystal can be so doped or so heated isn't calculated.", "The remaining notes are on the crystal's structure and ground state.", "Without spin–orbit coupling, a narrow gap in r²SCAN+rVV10 of a compound of Sb, Te, Hg or Tl can be too wide as well as too narrow.", "With spin–orbit coupling a gap in r²SCAN+rVV10 is usually too narrow, so it needn't be nearer the real one than the gap without."], "caution": "Some of these results are doubtful; see the notes after them.", "structure": {"cell": {"a": 13.738, "b": 7.936, "c": 7.547}, "sites": [["Mg", "4a", 0, 0.1654, 0], ["Hg", "8b", 0.167, 0.3314, 0.4991], ["Te", "4a", 0, 0.1616, 0.3684], ["Te", "8b", 0.1642, 0.3326, 0.8743]], "relaxed_in": "r²SCAN+rVV10", "starting_structure": "a calculated one from the Open Quantum Materials Database"}, "values": {"net_doping_per_cm3": [1e+18, 1e+19, 1e+20, 1e+21], "seebeck_coefficient_microvolt_per_K": {"300 K": [441, 258, 116, 30], "600 K": [540, 370, 189, 58], "900 K": [-20, 404, 238, 83]}, "seebeck_coefficient_with_scattering_by_density_of_states_microvolt_per_K": {"300 K": [321, 149, 71, 10], "600 K": [54, 270, 126, 20], "900 K": [-338, -35, 164, 34]}, "seebeck_coefficient_by_axis_microvolt_per_K": {"a": {"300 K": [427, 246, 111, 30], "600 K": [533, 361, 184, 55], "900 K": [-3, 399, 233, 76]}, "b": {"300 K": [425, 244, 110, 30], "600 K": [533, 360, 184, 57], "900 K": [-1, 399, 234, 79]}, "c": {"300 K": [496, 304, 129, 30], "600 K": [556, 392, 201, 63], "900 K": [-55, 414, 249, 94]}}, "conductivity_over_relaxation_time_1e18_per_ohm_m_s": {"300 K": [0.045, 0.42, 3.7, 31], "600 K": [0.038, 0.37, 3.6, 30], "900 K": [0.11, 0.36, 3.4, 29]}, "conductivity_over_relaxation_time_by_axis_1e18_per_ohm_m_s": {"a": {"300 K": [0.051, 0.47, 3.8, 30], "600 K": [0.04, 0.39, 3.6, 29], "900 K": [0.11, 0.36, 3.4, 27]}, "b": {"300 K": [0.055, 0.5, 3.9, 32], "600 K": [0.042, 0.41, 3.8, 31], "900 K": [0.11, 0.38, 3.5, 29]}, "c": {"300 K": [0.028, 0.29, 3.3, 31], "600 K": [0.033, 0.32, 3.3, 31], "900 K": [0.11, 0.33, 3.3, 30]}}, "undoped_seebeck_coefficient_microvolt_per_K": {"300 K": -706, "600 K": -362, "900 K": -239}, "undoped_seebeck_coefficient_with_scattering_by_density_of_states_microvolt_per_K": {"300 K": -890, "600 K": -440, "900 K": -288}, "undoped_seebeck_coefficient_by_axis_microvolt_per_K": {"a": {"300 K": -657, "600 K": -346, "900 K": -230}, "b": {"300 K": -650, "600 K": -345, "900 K": -229}, "c": {"300 K": -808, "600 K": -390, "900 K": -256}}, "undoped_conductivity_over_relaxation_time_1e18_per_ohm_m_s": {"300 K": 3.2e-05, "600 K": 0.016, "900 K": 0.16}, "undoped_conductivity_over_relaxation_time_by_axis_1e18_per_ohm_m_s": {"a": {"300 K": 3.1e-05, "600 K": 0.016, "900 K": 0.16}, "b": {"300 K": 3.2e-05, "600 K": 0.016, "900 K": 0.16}, "c": {"300 K": 3.2e-05, "600 K": 0.017, "900 K": 0.17}}, "undoped_carriers_of_each_sign_per_cm3": {"300 K": 80000000000000.0, "600 K": 5e+16, "900 K": 5.8e+17}, "fermi_level_below_the_valence_band_top_eV": {"300 K": [-0.06, 0.0, 0.1, 0.37], "600 K": [-0.19, -0.07, 0.07, 0.36], "900 K": [-0.33, -0.17, 0.02, 0.34]}, "conductivity_mass_in_electron_masses": {"300 K": [0.63, 0.68, 0.77, 0.91], "600 K": [0.75, 0.76, 0.79, 0.94], "900 K": [0.81, 0.81, 0.83, 0.99]}, "seebeck_mass_in_electron_masses": {"300 K": [0.66, 0.73, 0.93, 1.0], "600 K": [0.87, 0.89, 0.94, 0.98], "900 K": [0.93, 0.94, 0.96, 0.97]}, "highest_power_factor_over_relaxation_time_1e10_W_per_m_K2_s": {"300 K": 4.9, "600 K": 14, "900 K": 24}, "doping_at_that_power_factor_per_cm3": {"300 K": 1e+20, "600 K": 2e+20, "900 K": 4e+20}, "seebeck_coefficient_at_that_power_factor_microvolt_per_K": {"300 K": 112, "600 K": 132, "900 K": 143}, "gap_of_these_bands_eV": 0.53}, "ground_state": {"method": "r²SCAN+rVV10", "program": "dft", "energy_above_hull_meV_per_atom": 18, "magnetic_order": "none"}, "notes_on_the_results": {"notes": ["The undoped crystal's own electrons and holes change the coefficient by 10 μV/K or more up to 10¹⁸ per cm³ at 600 K and up to 10¹⁹ at 900 K, and the second set's often at heavier doping and lower temperature too. Those values, of which some even have their sign reversed, hang on the gap, and on giving electrons and holes the same relaxation time. r²SCAN usually makes a gap too narrow. HSE06 gives these bands a gap of 0.83 eV.", "The bands have a gap of 0.53 eV, against a gap of 0.78 eV without spin–orbit coupling.", "Within 0.3 eV of their top, the valence bands have maxima at Γ (one valley) and at Γ (one valley, 0.06 eV lower)."]}, "run_times": {"this_property": ["r²SCAN single point, 2 runs (12 atoms): 13 s (3×3×3 k-mesh) and 30 s (90 k-points) on 4 vCPUs (AMD EPYC).", "r²SCAN single point with band energies (12 atoms, 60 k-points, bands at 70 k-points): 19 s on 16 vCPUs (AMD EPYC).", "r²SCAN single point with band energies (12 atoms, 60 k-points, bands at 4 k-points): 24 s on 4 vCPUs (AMD EPYC).", "r²SCAN+SOC single point with band energies, 4 runs (12 atoms, 48 k-points): from 35 s (bands at 25 k-points) to 75 s (bands at 59 k-points) on 16 vCPUs (AMD EPYC), summing to 3.1 min.", "BoltzTraP2, band interpolation and Boltzmann transport (12 atoms, 12 bands, 115 irreducible k-points): 7 s on 4 vCPUs (AMD EPYC).", "BoltzTraP2, band interpolation and search for valleys (12 atoms, 12 bands, 115 irreducible k-points): 5 s on 4 vCPUs (AMD EPYC).", "Together these used 60 vCPU-minutes."]}}